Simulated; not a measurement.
{"property": "formation energy and charge levels of a defect in a 2D semiconductor or insulator", "host": "monolayer ZrSe₂ (1T)", "formula": "ZrSe2", "defect": "an adatom of Zr", "symbol": "Zr_ad", "series": ["Adatoms on monolayer ZrSe₂, with what is put in changing", "Monolayers with Zr as an adatom, with the host changing"], "method": "Plane-wave PAW DFT in our DFT code, on a free-standing monolayer that repeats only in its plane, with no symmetry and no vibrations. r²SCAN+rVV10 made 111 rough relaxations in a cell of 36 sites at one k-point, from different sites, remade bonds, random moves and net spins, and from the lowest neutral shapes among 120 relaxations in the learned potential PET-MAD and in another. r²SCAN+rVV10 relaxed the lowest few at each charge in the main cell of 108 sites at Γ, and HSE06, which has no dispersion here, relaxed the lowest few of those, and each charge's shape at the next. r²SCAN+rVV10 also tried HSE06's lowest. rev-vdW-DF2 relaxed only r²SCAN+rVV10's lowest, or failing that HSE06's. Each of these three functionals has its own lattice, which is held. Forces were brought under 0.025 eV/Å. The charges from −2 to +2 were tried. The screened hybrid is a single point on HSE06's structure. It is r²SCAN with a share of exact exchange that follows the sheet's calculated screening, from 7% at short range to 100% at long range. Spin–orbit coupling is only in the values that name it, which are single points with any moment along the normal. Each listed charge's lowest state in the main cell was tested by our DFT code's search for lower electronic states. A charged cell is corrected to a lone defect by our own form of the dielectric-slab correction (after Komsa and others, Phys. Rev. X 4, 031044), with r²SCAN+rVV10's static polarisabilities and the far atoms' potentials.", "lab_check_and_known_error": "This kind missed its lab check for levels, sites and ionisation energies, and passed it for the type of doping. The levels were measured by tunnelling in Mo and W dichalcogenides on substrates, while these sheets are free, and are themselves uncertain by 0.1 to 0.35 eV. With spin–orbit shifts added, HSE06's one-electron levels missed 21 measured depths by 0.30 eV on average (14% of the gap, against a mark of 10%), mostly by being shallower, and ordered 87% of clearly different pairs rightly. Its charge transition levels missed 12 by 0.29 eV (15%), the screened hybrid's by 0.27 (14%), and both ordered only 55% rightly. HSE06 had the measured type of doping in 24 of 26 cases, and the site, shape or spin in 10 of 14, some of them measured on thicker crystals, and two hosts' ionisation energies missed by 3% on average. Before doubtful measurements were set aside those were 25 of 29, 10 of 15 and, for three hosts, 6%. No formation energy was checked against a measurement. In r²SCAN+rVV10, and mostly in Mo and W dichalcogenides, a cell about twice as large moved formation energies and levels by 0.02 eV on average (under 1% of the mean energy or gap), though a shallow carrier's can move by 0.2. In that functional VASP repeated 49 formation energies to 0.02 eV on average (0.7% of their mean size), and 99 levels to under 0.01 eV (0.3% of the gap). In 59 cases from across this kind, a search with three times the starts found an HSE06 state that was over 0.1 eV lower (4% of a typical gap) at 10 of 195 charges, by up to 0.85 eV, though at none in a Mo or W dichalcogenide.", "definitions": "A defect counts as named while its guests stay near their sites and no other atom leaves its own by most of a bond. Other defects of the same atoms, such as swaps, weren't searched in full. Charge transition levels are thermodynamic, between the lowest shapes and spins found at each charge, and include the weakly screened energy of charging a sheet in vacuum. Of the band gaps, only the screened hybrid's and G₀W₀'s have that energy too, so a level just beyond another method's edge (a negative depth) can be inside a free sheet's gap. The screened hybrid's depths can be a few tenths of an eV too large, as its gap is mostly wider than G₀W₀'s and lacks spin–orbit coupling. A substrate or a dielectric would narrow the gap, and make donors and acceptors shallower. A carrier spreads over the cell if its mean weight on the outer half of the atoms is over 60% of that on all. A charge that is only such a carrier isn't counted, and a method that doesn't hold a charge has no value for its levels. A defect that is positive at mid-gap acts as a donor, and one that is negative as an acceptor, while a neutral one may still be a deep trap. There two charges are given where a level lies within 0.1 eV, and a neutral defect's spread carrier counts as given up. The screening length is 2π times the in-plane polarisability. One-electron levels are Kohn–Sham eigenvalues above that method's valence band, aligned by the far atoms with no charge correction. They're among the ten bands on either side of the last filled one, less those that spread over the cell. Without spin or spin–orbit coupling each holds two electrons. HSE06's solid reservoirs have r²SCAN+rVV10's cells, which are scaled to its own minimum unless they hold layers, chains or molecules. In a limit that is rich in one of the host's elements, the monolayer sets the other's, and no further compound is considered. A method in which the monolayer is unstable against its elements has no such limits. Heights count from the bent sheet, and nearest atoms are in Å from the defect's middle, with z along the normal. Moments are Hirshfeld's. A small v is a vacancy.", "notes": ["Zr_ad(+2) is counted, in r²SCAN+rVV10 and the runs that start from it, with a net spin of 2 μB and another shape. There: One Zr lies 1.08 Å beyond the sheet's outer plane of atoms, in line with a site of Se on the sheet's far side along the normal, with 3 Se at 2.51 Å and 3 Zr at 3.38, 3.59 and 3.61 Å.", "Zr_ad(+2) has another spin within 0.05 eV in HSE06, so its spin is undecided.", "The charge +3 wasn't tried, and may be stable too."], "host_values": {"lattice_constants_Å": {"HSE06": [3.792], "r²SCAN+rVV10": [3.793], "rev-vdW-DF2": [3.777]}, "bonds_in_HSE06_Å": {"Zr–Se": [2.69]}, "band_gap_eV": {"HSE06": 1.21, "screened hybrid": 1.82, "r²SCAN+rVV10": 0.84, "rev-vdW-DF2": 0.46, "r²SCAN+rVV10 with spin–orbit coupling": 0.69, "G₀W₀ from r²SCAN, on HSE06's structure": 1.74}, "valence_band_from_the_vacuum_eV": {"HSE06": -6.18, "screened hybrid": -6.5, "r²SCAN+rVV10": -5.99, "rev-vdW-DF2": -5.76, "r²SCAN+rVV10 with spin–orbit coupling": -5.83}, "static_screening_length_in_r²SCAN+rVV10_Å": 169.1, "carriers_trapped_by_the_perfect_sheet": {"about": "In the same cells and methods, the sheet with no defect was searched for a pair of holes or of electrons that traps itself, from joined atoms and broken bonds, and in HSE06 for a single carrier, from a few distortions. A positive depth means that they are lower trapped than in the band, and a negative one that the state is metastable. No barrier to trapping was calculated, and none of this was checked against a measurement.", "states": [{"carriers": "two holes", "structure_in_HSE06": "Of the host's atoms, these have drawn together: Se–Se from 3.79 to 2.39 Å. Of the host's atoms, these have drawn apart: Se–Zr from 2.69 to 3.69 Å (×2). The sheet bends by 0.3 Å across the cell.", "transition": "(+2/0)", "above_the_valence_band_eV": {"HSE06": -0.48, "screened hybrid": -0.25, "r²SCAN+rVV10": -0.73}}]}, "formation_energy_eV_per_formula_unit": {"HSE06": -4.71, "r²SCAN+rVV10": -4.49, "rev-vdW-DF2": -3.9}}, "formation_energy_when_neutral_eV": {"caution": "Some of these results are doubtful; see the notes after them.", "from hcp Zr": {"HSE06": 0.69, "r²SCAN+rVV10": 0.68, "rev-vdW-DF2": 0.47}, "Zr-rich": {"HSE06": 0.69, "r²SCAN+rVV10": 0.68, "rev-vdW-DF2": 0.47}, "Se-rich": {"HSE06": 5.39, "r²SCAN+rVV10": 5.17, "rev-vdW-DF2": 4.37}, "notes_on_the_results": {"caution": ["The defect overlaps its images, so this value depends on the cell's size. In r²SCAN+rVV10 it moves by +0.20 eV from Γ to the zone's boundary."]}}, "energy_released_as_the_free_neutral_atom_joins_the_sheet_eV": {"HSE06": 5.02, "r²SCAN+rVV10": 5.27, "rev-vdW-DF2": 5.88}, "charge_with_the_Fermi_level_at_mid_gap": {"HSE06": "+1", "screened hybrid": "+1", "r²SCAN+rVV10": "+1 or 0", "rev-vdW-DF2": "+1 or 0"}, "charges_stable_within_the_gap": {"HSE06": [2, 1, 0, -1], "screened hybrid": [2, 1, 0, -1, -2]}, "charge_transition_levels": [{"transition": "(+2/+1)", "caution": "Some of these results are doubtful; see the notes after them.", "from_the_vacuum_eV": {"HSE06": -5.71, "screened hybrid": -5.77, "r²SCAN+rVV10": -5.76, "rev-vdW-DF2": -5.82, "r²SCAN+rVV10 with spin–orbit coupling": -5.76}, "above_the_valence_band_eV": {"HSE06": 0.46, "screened hybrid": 0.73, "r²SCAN+rVV10": 0.23, "rev-vdW-DF2": -0.05, "r²SCAN+rVV10 with spin–orbit coupling": 0.08}, "below_the_conduction_band_eV": {"HSE06": 0.74, "screened hybrid": 1.09, "r²SCAN+rVV10": 0.62, "rev-vdW-DF2": 0.51, "r²SCAN+rVV10 with spin–orbit coupling": 0.61}, "notes_on_the_results": {"caution": ["In rev-vdW-DF2 a carrier spreads over the cell, unlike in HSE06. At the charge +2, r²SCAN+rVV10 has another shape or spin than HSE06, and rev-vdW-DF2 starts from that."]}}, {"transition": "(+1/0)", "from_the_vacuum_eV": {"HSE06": -5.47, "screened hybrid": -5.48, "r²SCAN+rVV10": -5.48, "rev-vdW-DF2": -5.62, "r²SCAN+rVV10 with spin–orbit coupling": -5.48}, "above_the_valence_band_eV": {"HSE06": 0.71, "screened hybrid": 1.02, "r²SCAN+rVV10": 0.51, "rev-vdW-DF2": 0.14, "r²SCAN+rVV10 with spin–orbit coupling": 0.36}, "below_the_conduction_band_eV": {"HSE06": 0.49, "screened hybrid": 0.8, "r²SCAN+rVV10": 0.33, "rev-vdW-DF2": 0.32, "r²SCAN+rVV10 with spin–orbit coupling": 0.33}}, {"transition": "(0/-1)", "from_the_vacuum_eV": {"HSE06": -5.15, "screened hybrid": -5.15, "r²SCAN+rVV10": -5.19, "rev-vdW-DF2": -5.32, "r²SCAN+rVV10 with spin–orbit coupling": -5.18}, "above_the_valence_band_eV": {"HSE06": 1.03, "screened hybrid": 1.34, "r²SCAN+rVV10": 0.8, "rev-vdW-DF2": 0.44, "r²SCAN+rVV10 with spin–orbit coupling": 0.65}, "below_the_conduction_band_eV": {"HSE06": 0.18, "screened hybrid": 0.48, "r²SCAN+rVV10": 0.04, "rev-vdW-DF2": 0.01, "r²SCAN+rVV10 with spin–orbit coupling": 0.04}}, {"transition": "(-1/-2)", "from_the_vacuum_eV": {"HSE06": -4.9, "screened hybrid": -4.91, "r²SCAN+rVV10": -4.94, "rev-vdW-DF2": -5.05, "r²SCAN+rVV10 with spin–orbit coupling": -4.93}, "above_the_valence_band_eV": {"HSE06": 1.28, "screened hybrid": 1.58, "r²SCAN+rVV10": 1.05, "rev-vdW-DF2": 0.71, "r²SCAN+rVV10 with spin–orbit coupling": 0.9}, "below_the_conduction_band_eV": {"HSE06": -0.07, "screened hybrid": 0.24, "r²SCAN+rVV10": -0.21, "rev-vdW-DF2": -0.25, "r²SCAN+rVV10 with spin–orbit coupling": -0.21}}], "agreement_of_the_methods": "HSE06, r²SCAN+rVV10 and rev-vdW-DF2 agree on the sign of the formation energy from the elements, and span 0.22 eV, or 32% of the largest. HSE06, screened hybrid, r²SCAN+rVV10 and rev-vdW-DF2 agree on its charge at mid-gap, though a level lies close to there. From the vacuum, the 4 functionals' (+2/+1) levels span 0.11 eV, or 9% of HSE06's gap. From the vacuum, the 4 functionals' (+1/0) levels span 0.15 eV, or 12% of HSE06's gap. From the vacuum, the 4 functionals' (0/-1) levels span 0.17 eV, or 14% of HSE06's gap. From the vacuum, the 4 functionals' (-1/-2) levels span 0.15 eV, or 12% of HSE06's gap.", "states": [{"charge": 2, "method": "HSE06", "net_spin_μB": 0, "structure": "One Zr lies 1.24 Å beyond the sheet's outer plane of atoms, in line with a site of Zr along the normal, with 3 Se at 2.54 Å and 1 Zr at 2.83 Å.", "Bader_charges_e": ["Zr +1.53"], "one_electron_levels_in_the_gap_eV": {"HSE06": ["0.32: filled, 66% on Zr, 34% on Se"], "r²SCAN+rVV10 with spin–orbit coupling": ["0.03: filled", "0.38: filled"]}, "charge_correction_eV": 1.97, "nearest_atoms": ["Zr 0.00 0.00 2.74", "Se 1.96 -1.13 1.59", "Se 0.00 2.26 1.58", "Se -1.96 -1.13 1.59", "Zr 0.00 0.00 -0.09"], "next_states_found": [{"higher_by_eV": {"HSE06": 0.0}, "net_spin_μB": 2, "structure": "One Zr lies 0.37 Å beyond the sheet's outer plane of atoms, in line with a site of Se on the sheet's far side along the normal, with 4 Se at 2.52 (×3) and 2.80 Å and 3 Zr at 3.17 Å. The sheet bends by 0.3 Å across the cell."}, {"higher_by_eV": {"HSE06": 0.02}, "net_spin_μB": 2, "structure": "One Zr lies 1.06 Å beyond the sheet's outer plane of atoms, in line with a site of Se on the sheet's far side along the normal, with 3 Se at 2.52 Å and 3 Zr at 3.31, 3.56 and 3.60 Å."}]}, {"charge": 1, "method": "HSE06", "net_spin_μB": 3, "structure": "One Zr lies 0.99 Å beyond the sheet's outer plane of atoms, in line with a site of Se on the sheet's far side along the normal, with 3 Se at 2.53 Å and 3 Zr at 3.35 Å.", "largest_moments_μB": ["Zr 1.10", "Zr 0.28", "Zr 0.28", "Zr 0.28", "Se 0.09", "Se 0.09", "Se 0.09"], "Bader_charges_e": ["Zr +1.48"], "one_electron_levels_in_the_gap_eV": {"HSE06": ["0.07: up, filled, 63% on Zr, 37% on Se", "0.39 (×2): up, filled, 58% on Zr, 42% on Se", "1.12: down, empty, 64% on Zr, 36% on Se"], "r²SCAN+rVV10 with spin–orbit coupling": ["0.25 (×2): filled"]}, "charge_correction_eV": 0.57, "nearest_atoms": ["Zr 0.00 0.00 2.62", "Se 0.00 -2.36 1.72", "Se -2.05 1.18 1.72", "Se 2.05 1.18 1.72", "Zr -1.91 -1.10 0.10", "Zr 0.00 2.21 0.10", "Zr 1.91 -1.10 0.10", "Se 0.00 0.00 -1.43"], "next_states_found": [{"higher_by_eV": {"HSE06": 0.12}, "net_spin_μB": 1, "structure": "One Zr lies 0.98 Å beyond the sheet's outer plane of atoms, in line with a site of Se on the sheet's far side along the normal, with 3 Se at 2.52 Å and 3 Zr at 3.34 (×2) and 3.36 Å."}, {"higher_by_eV": {"HSE06": 0.25}, "net_spin_μB": 1, "structure": "One Zr lies 1.21 Å beyond the sheet's outer plane of atoms, in line with a site of Zr along the normal, with 3 Se at 2.54 Å and 1 Zr at 2.82 Å."}]}, {"charge": 0, "method": "HSE06", "net_spin_μB": 2, "structure": "One Zr lies 0.94 Å beyond the sheet's outer plane of atoms, in line with a site of Se on the sheet's far side along the normal, with 3 Se at 2.53 Å and 3 Zr at 3.23 Å.", "largest_moments_μB": ["Zr 0.59", "Zr 0.23", "Zr 0.23", "Zr 0.23", "Zr 0.06", "Zr 0.06", "Zr 0.06"], "Bader_charges_e": ["Zr +1.33"], "one_electron_levels_in_the_gap_eV": {"HSE06": ["0.12: up, filled, 62% on Zr, 38% on Se", "0.33 (×2): up, filled, 60% on Zr, 40% on Se", "0.35: down, filled, 64% on Zr, 36% on Se", "1.09 (×2): down, empty, 65% on Zr, 35% on Se"], "r²SCAN+rVV10 with spin–orbit coupling": ["0.00: filled", "0.16 (×2): filled", "0.18: filled", "0.58 (×2): empty"]}, "nearest_atoms": ["Zr 0.00 0.00 2.58", "Se 0.00 -2.40 1.76", "Se 2.07 1.20 1.76", "Se -2.08 1.20 1.76", "Zr 0.00 2.08 0.12", "Zr 1.80 -1.04 0.12", "Zr -1.81 -1.04 0.11", "Se 0.00 0.00 -1.57"], "next_states_found": [{"higher_by_eV": {"HSE06": 0.07}, "net_spin_μB": 0, "structure": "One Zr lies 0.98 Å beyond the sheet's outer plane of atoms, in line with a site of Se on the sheet's far side along the normal, with 3 Se at 2.52 Å and 3 Zr at 3.17 (×2) and 3.58 Å."}, {"higher_by_eV": {"HSE06": 0.09}, "net_spin_μB": 0, "structure": "One Zr lies 0.95 Å beyond the sheet's outer plane of atoms, in line with a site of Se on the sheet's far side along the normal, with 3 Se at 2.53 Å and 3 Zr at 3.18 and 3.29 (×2) Å. Its moments are opposed (a broken-symmetry state), so this isn't a true gap between multiplets."}]}, {"charge": -1, "method": "HSE06", "net_spin_μB": 1, "structure": "One Zr lies 0.95 Å beyond the sheet's outer plane of atoms, in line with a site of Se on the sheet's far side along the normal, with 3 Se at 2.53 Å and 3 Zr at 3.17 (×2) and 3.28 Å.", "largest_moments_μB": ["Zr 0.28", "Zr 0.25", "Zr 0.05"], "Bader_charges_e": ["Zr +1.28"], "one_electron_levels_in_the_gap_eV": {"HSE06": ["0.18: up, filled, 64% on Zr, 36% on Se", "0.41: up, filled, 63% on Zr, 37% on Se", "0.48: up, filled, 66% on Zr, 34% on Se", "0.29: down, filled, 66% on Zr, 34% on Se", "0.60: down, filled, 67% on Zr, 33% on Se", "1.06: down, empty, 65% on Zr, 35% on Se"], "r²SCAN+rVV10 with spin–orbit coupling": ["0.03: filled", "0.11: filled", "0.22: filled", "0.27: filled", "0.39: filled", "0.55: empty"]}, "charge_correction_eV": 0.26, "nearest_atoms": ["Zr 0.00 0.00 2.59", "Se 2.10 1.15 1.76", "Se 0.05 -2.39 1.77", "Se -2.06 1.19 1.73", "Zr 0.03 2.05 0.16", "Zr -1.76 -1.06 0.16", "Zr 1.84 -1.07 0.09", "Se 0.01 -0.01 -1.55"]}, {"charge": -2, "method": "HSE06", "net_spin_μB": 0, "structure": "One Zr lies 0.95 Å beyond the sheet's outer plane of atoms, in line with a site of Se on the sheet's far side along the normal, with 3 Se at 2.53 Å and 3 Zr at 3.19 Å.", "Bader_charges_e": ["Zr +1.22"], "one_electron_levels_in_the_gap_eV": {"HSE06": ["0.26: filled, 66% on Zr, 34% on Se", "0.57 (×2): filled, 67% on Zr, 33% on Se"], "r²SCAN+rVV10 with spin–orbit coupling": ["0.07 (×2): filled", "0.34 (×4): filled"]}, "charge_correction_eV": 1.37, "nearest_atoms": ["Zr 0.00 0.00 2.59", "Se 2.06 1.19 1.76", "Se 0.00 -2.38 1.76", "Se -2.07 1.19 1.76", "Zr 1.79 -1.03 0.17", "Zr 0.00 2.06 0.17", "Zr -1.79 -1.03 0.17", "Se 0.00 0.00 -1.54"]}], "lowest_neutral_shapes_of_the_search": [{"method": "r²SCAN+rVV10, roughly, in the small cell", "above_the_lowest_eV": 0.0, "net_spin_μB": 2, "structure": "One Zr lies 0.93 Å beyond the sheet's outer plane of atoms, in line with a site of Se on the sheet's far side along the normal, with 3 Se at 2.54 Å and 3 Zr at 3.21 Å."}, {"method": "r²SCAN+rVV10, roughly, in the small cell", "above_the_lowest_eV": 0.11, "net_spin_μB": 0, "structure": "One Zr lies 0.97 Å beyond the sheet's outer plane of atoms, in line with a site of Se on the sheet's far side along the normal, with 3 Se at 2.53 Å and 3 Zr at 3.17 (×2) and 3.58 Å."}, {"method": "r²SCAN+rVV10, roughly, in the small cell", "above_the_lowest_eV": 0.29, "net_spin_μB": 0, "structure": "One Zr lies 0.33 Å beyond the sheet's outer plane of atoms, in line with a site of Se on the sheet's far side along the normal, with 4 Se at 2.53 (×3) and 2.85 Å and 3 Zr at 3.09 Å."}, {"method": "r²SCAN+rVV10, roughly, in the small cell", "above_the_lowest_eV": 0.62, "net_spin_μB": 2, "structure": "One Zr lies 1.19 Å beyond the sheet's outer plane of atoms, in line with a site of Zr along the normal, with 3 Se at 2.55 Å and 1 Zr at 2.80 Å."}], "run_times": ["r²SCAN+rVV10 single point in our DFT code (36 atoms): 15 s on 4 vCPUs (AMD EPYC).", "r²SCAN+rVV10 rough relaxations of the search, up to eight in turn, in our DFT code, 19 runs (37 atoms): 93 to 4,672 s each on 4 vCPUs (AMD EPYC, Intel Xeon).", "relaxations with a learned potential, and not DFT (37 atoms): 12 s on one shared H100.", "relaxations with the learned potential PET-MAD, and not DFT (37 atoms): 96 s on 16 vCPUs (AMD EPYC).", "r²SCAN+rVV10 single point in our DFT code, 7 runs (108 to 109 atoms): 42 to 311 s each on 16 vCPUs (AMD EPYC, Intel Xeon).", "r²SCAN+rVV10 relaxation in our DFT code, 11 runs (109 atoms): 121 to 456 s each on 16 vCPUs (AMD EPYC, Intel Xeon).", "HSE06 single point in our DFT code (108 atoms): 16 s on one H200.", "HSE06 relaxation in our DFT code, 17 runs (109 atoms): 13 to 43 s each on one H200.", "HSE06 search for a lower electronic state in our DFT code, 5 runs (109 atoms): 40 to 58 s each on one H200.", "HSE06 search for a lower electronic state in our DFT code (109 atoms): 3,960 s on 16 vCPUs (Intel Xeon).", "r²SCAN+rVV10 search for a lower electronic state in our DFT code, 7 runs (109 atoms): 344 to 2,340 s each on 16 vCPUs (AMD EPYC, Intel Xeon).", "screened hybrid single point in our DFT code (108 atoms): 32 s on one H200.", "screened hybrid single point with a search for a lower electronic state in our DFT code, 5 runs (109 atoms): 59 to 138 s each on one H200.", "rev-vdW-DF2 single point in our DFT code (108 atoms): 57 s on 16 vCPUs (AMD EPYC).", "rev-vdW-DF2 relaxation with a search for a lower electronic state in our DFT code, 5 runs (109 atoms): 73 to 668 s each on 16 vCPUs (AMD EPYC, Intel Xeon).", "r²SCAN+rVV10 spin–orbit single point in our DFT code (108 atoms): 15 s on one H200.", "r²SCAN+rVV10 spin–orbit single point with a search for a lower electronic state in our DFT code, 5 runs (109 atoms): 23 to 54 s each on one H200.", "HSE06 search for a lower electronic state in our DFT code, in which at least one calculation stopped for want of memory (109 atoms): 7,161 s on 16 vCPUs (Intel Xeon).", "HSE06 search for a lower electronic state in our DFT code (109 atoms): 2,123 s on 60 vCPUs (Intel Xeon)."]}